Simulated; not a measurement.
{"formula": "AgCd2GaS4", "space_group": "Pmn2_1", "property": "the gap in a hybrid that is tuned to an exact condition in this crystal", "method": {"name": "an optimally tuned hybrid, starting from the crystal as relaxed in r²SCAN", "program": "Our DFT code; Quantum ESPRESSO 7.5 and the patched development version 8.0dev_s227 for the tuning; Wannier90 4.0.3", "run_in": "an optimally tuned hybrid with spin–orbit coupling", "in_general": "It is a PBE-based variant of Wing et al.'s hybrid (arXiv:2012.03278). Exact exchange has a share 1/ε∞ at long range. At short range it is tuned until removing an electron from a valence Wannier function costs its level's depth. Elements beyond Ni bring spin–orbit coupling. On 16 simple solids' measured cells, ours missed measured gaps by 0.13 eV on average, 0.4 at worst, allowing for omitted zero-point motion. Quantum ESPRESSO gives the energies, Wannier90 the function, pydefect the images' term and our DFT code the bands. Our own scripts find the share and the function's level and spread, and take spin–orbit coupling and off-mesh edges from a simpler hybrid.", "caveats": ["With r²SCAN's permittivity in place of a hybrid's, this version's gaps lay 0.1 eV under the published method's on average in 16 solids, and 0.3 eV under at most."]}, "notes": ["The crystal as relaxed in r²SCAN was calculated, with no atom moved, in a hybrid based on PBE whose share of exact exchange changes smoothly with the distance between electrons, from one value to another, and is half-way at 1.3 Å. That distance, set by a range parameter of 0.2 per bohr, is held fixed. Quantum ESPRESSO and Wannier90 tuned the share, and our DFT code gave the bands."], "values": {"band_gap_by_the_optimally_tuned_hybrid_in_eV": 2.66, "excess_of_the_least_direct_gap_over_the_band_gap_by_the_optimally_tuned_hybrid_in_eV": 0, "tuned_share_of_exact_exchange_at_short_range_in_%": 27.9, "spread_of_the_Wannier_function_that_it's_tuned_on_in_Å²": 2.56}, "structure": {"cell": {"a": 8.178, "b": 6.926, "c": 6.631}, "sites": [["Ag", "2a", 0, 0.1596, 0], ["Cd", "4b", 0.2472, 0.3239, 0.496], ["Ga", "2a", 0, 0.8228, 0.4998], ["S", "2a", 0, 0.1338, 0.6146], ["S", "2a", 0, 0.8201, 0.1557], ["S", "4b", 0.2324, 0.6749, 0.6125]], "relaxed_in": "r²SCAN", "starting_structure": "a measured one from the Crystallography Open Database"}, "notes_on_the_results": {"notes": ["At long range the share is 17.5%, the inverse of the electronic permittivity, which by perturbation theory in r²SCAN is 5.71, the mean of the principal values 5.63, 5.70 and 5.79.", "The share at short range was tuned on a Wannier function of the topmost isolated valence bands (16 per formula unit). Of the functions nearest to S, which make up 81% of the levels near the valence top, it had the highest mean level in a first trial. Its centre is at S, and its spread is 2.56 Å².", "In exact theory, taking an electron out of the highest filled level costs just that level's depth. A solid's bands are too spread out to show whether a hybrid obeys this, so it is asked of the function. In a cell of 32 atoms, with 0.40 eV added for the hole's periodic images, taking the electron out cost 0.02 eV more than the depth at a share of 27%, and 0.06 eV less than the depth at a share of 31%. A straight line through those gives the tuned share, 27.9%. An error of a tenth in the images' term would move that by 2.1 points.", "Band gap in the tuned hybrid, with spin–orbit coupling: 2.66 eV, direct, at Γ. Without the coupling the band gap is the same. The change that the coupling makes was found on a coarser k-mesh."]}, "run_times": {"this_calculation": ["Our DFT code, r²SCAN DFPT permittivity and Born charges with their ground state (16 atoms, 48 k-points, 180-point k-mesh for the density and further k-points of its own for the field's response): 4.9 min on 16 vCPUs (Intel Xeon).", "pydefect, image-charge correction: 2 s on 4 vCPUs (AMD EPYC).", "Our DFT code, PBE-based global hybrid single point with band energies, 2 runs (16 atoms, bands at 4 k-points): 40 s (12 k-points) and 1.9 min (36 k-points) on 16 vCPUs (AMD EPYC).", "Our DFT code, range-separated hybrid single point, 2 runs (16 atoms): 32 s (12 k-points) and 74 s (36 k-points) on 16 vCPUs (AMD EPYC).", "Our DFT code, r²SCAN+SOC single point with band energies (16 atoms, 3×3×3 k-mesh, with a search for the band edges over many further k-points): 67 s on 16 vCPUs (Intel Xeon).", "Our DFT code, PBE-based global hybrid+SOC single point (16 atoms, 12 k-points): 6.3 min on 16 vCPUs (Intel Xeon)."]}}